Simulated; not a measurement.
{"formula": "Ca2PdZn4Ge3", "space_group": "P-4m2", "property": "Bader charges", "method": {"name": "r²SCAN, with Bader's analysis of the density", "program": "our DFT code", "known_error": "In our tests on over 100 crystals, our DFT code's and VASP's mean charges of an element differed by 0.01 e in the median, and by about 0.3 e at most, in perchlorates, where our DFT code's match a calculation with all the electrons."}, "notes": ["Sites are numbered by element in the order of the structure's list, and are given only where an element's atoms differ by 0.05 e or more.", "A Bader charge is not an oxidation state: in a salt it's usually smaller, and in an alloy it also counts how the atoms share the space.", "Our own script averages the atoms' charges, and gives any maximum of the density on a bond between two like atoms of a non-metal or metalloid to those atoms.", "Electrons between the atoms, as in an electride, count as an atom's unless the density has a maximum there."], "structure": {"cell": {"a": 4.149, "c": 10.788}, "sites": [["Ca", "2g", 0, 0.5, 0.2477], ["Pd", "1a", 0, 0, 0], ["Zn", "1c", 0.5, 0.5, 0.5], ["Zn", "1d", 0, 0, 0.5], ["Zn", "2g", 0, 0.5, 0.8645], ["Ge", "1b", 0.5, 0.5, 0], ["Ge", "2g", 0, 0.5, 0.6388]], "relaxed_in": "r²SCAN", "starting_structure": "a calculated one from the Alexandria database"}, "values": {"mean_charges_e": {"Ca": 1.41, "Pd": -0.72, "Zn": 0.08, "Ge": -0.81}, "charges_of_unlike_sites_e": {"Zn1": 0.18, "Zn2": 0.17, "Zn3": 0.0, "Ge1": -0.45, "Ge2": -0.99}, "mean_basin_volumes_Å3": {"Ca": 14.1, "Pd": 21.9, "Zn": 16.0, "Ge": 23.8}}, "ground_state": {"method": "r²SCAN", "program": "our DFT code", "energy_above_hull_meV_per_atom": 55, "magnetic_order": "none"}, "run_times": {"this_property": ["Our DFT code, r²SCAN single point with Bader charges (10 atoms, 486 k-points): 44 s on 4 vCPUs (AMD EPYC)."]}}